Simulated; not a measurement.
{"formula": "MnNi6Zn", "space_group": "P-6m2", "property": "relaxed structure and formation energy", "method": {"name": "r²SCAN", "program": "dft", "known_error": "On magnetic metals in our tests, it missed measured formation enthalpies by 0.08 eV per atom and volumes by 2% on average. Its competing phases and elements may have used any of our builds. Put on one zero, their energies agreed within 0.13 meV per atom in nine of ten, but about one magnetic run in fifty ended in another state."}, "notes": ["A learned potential took the relaxation's first steps, and DFT finished it. No distortion of lower symmetry was looked for, except any that an order of spins or orbitals brings, so the crystal may be unstable against one.", "The hull is built from a list of measured and predicted phases of these elements, in the same method. Most of those were relaxed by a learned potential and then loosely by DFT, which in a few left the potential's cell as it was.", "In our tests the cohesive energies of 22 transition metals missed by 0.4 eV per atom on average, and a compound carries its elements' errors in proportion.", "The states at the Fermi level are averaged over about 0.1 eV.", "A label such as Ni1 counts that element's sites, in the structure's order.", "The formation energy is relative to antiferromagnetic δ-Mn (lower in r²SCAN than its usual form), ferromagnetic fcc Ni and hcp Zn.", "r²SCAN can give a metal moments that are too large, or that the real one lacks, and can choose the wrong order."], "values": {"formation_energy_eV_per_atom": -0.124, "energy_above_hull_meV_per_atom": 41, "cohesive_energy_eV_per_atom": 4.2, "band_gap_eV": 0.0, "states_at_fermi_level_per_eV_per_atom": 0.61, "unenhanced_sommerfeld_coefficient_mJ_per_K2_per_mol_of_atoms": 1.45, "density_g_per_cm3": 8.8, "volume_Å3_per_atom": 11.14, "magnetic_order": "ferromagnetic", "kind_of_order_is_decided_in_this_method": true, "net_moment_μB_per_formula_unit": 7.15, "dimensions_of_bonding": 3, "is_polar": false, "nearest_neighbours_Å": {"Ni–Ni": 2.46, "Mn–Ni": 2.51, "Ni–Zn": 2.51}, "neighbours": {"Mn": "12 Ni (6 at 2.51 and 6 at 2.52 Å) [anticuboctahedron]", "Ni1": "8 Ni (2 at 2.48, 4 at 2.49 and 2 at 2.54 Å), 2 Zn at 2.51 Å and 2 Mn at 2.51 Å [anticuboctahedron]", "Ni2": "8 Ni (2 at 2.46, 4 at 2.49 and 2 at 2.57 Å), 2 Zn at 2.51 Å and 2 Mn at 2.52 Å [anticuboctahedron]", "Zn": "12 Ni at 2.51 Å [anticuboctahedron]"}, "shortest_distances_of_other_pairs_Å": {"Mn–Zn": 3.55}, "lowest_mixture_of_other_formulas": [{"formula": "MnNi3", "space_group": "Pm-3m", "share_of_atoms": 0.5, "formation_energy_eV_per_atom": -0.203, "structure_is_from": "the Materials Project"}, {"formula": "NiZn", "space_group": "P4/mmm", "share_of_atoms": 0.25, "formation_energy_eV_per_atom": -0.254, "structure_is_from": "the Materials Project"}, {"formula": "Ni", "share_of_atoms": 0.25}], "energy_above_that_mixture_meV_per_atom": 41}, "structure": {"cell": {"a": 5.028, "c": 4.072}, "sites": [["Mn", "1a", 0, 0, 0], ["Ni", "3j", 0.502, 0.498, 0], ["Ni", "3k", 0.8295, 0.1705, 0.5], ["Zn", "1d", "1/3", "2/3", 0.5]], "relaxed_in": "r²SCAN", "before_relaxation": {"source": "a calculated one from the Alexandria database", "space_group": "P-6m2", "cell": {"a": 5.071, "c": 4.111}, "sites": [["Mn", "1a", 0, 0, 0], ["Ni", "3j", 0.5021, 0.4979, 0], ["Ni", "3k", 0.831, 0.169, 0.5], ["Zn", "1d", "1/3", "2/3", 0.5]]}}, "notes_on_the_results": {"notes": ["Another structure of this formula, one from Alexandria in space group P4/mmm, lies 27 meV per atom below the crystal. That structure has a formation energy of −0.151 eV per atom and 11.1 Å³ per atom, and is listed with 8 atoms in its primitive cell. On its own mesh of k-points, that structure's gap is zero in r²SCAN."]}, "run_times": {"relaxation_and_ground_state": ["The learned potential PET-OMat, first guess at the structure, which DFT may not use (8 atoms): 10 s on 4 vCPUs (AMD EPYC).", "r²SCAN single point, 7 runs (8 atoms, spin-polarised): from 6 s (150 k-points) to 22 s (1,200 k-points) on 4 vCPUs (AMD EPYC), summing to 73 s.", "r²SCAN single point, 4 runs (spin-polarised): from 18 s (16 atoms, 504 k-points) to 3.0 min (32 atoms, 252 k-points) on 16 vCPUs, summing to 6.3 min.", "r²SCAN relaxation, 3 runs (spin-polarised, 4 steps): from 8 s (8 atoms, 576 k-points) to 98 s (32 atoms, 120 k-points) on 16 vCPUs, summing to 2.0 min.", "r²SCAN single point (16 atoms, 240 k-points, spin-polarised, light settings): 2.5 min on 16 vCPUs (Intel Xeon).", "r²SCAN single point (16 atoms, 245 k-points, spin-polarised, light settings): 27 s on 4 vCPUs (AMD EPYC).", "r²SCAN relaxation (16 atoms, 320 k-points, spin-polarised, 6 steps): 54 s on 16 vCPUs (AMD EPYC).", "r²SCAN single point with band energies (8 atoms, 1,200 k-points, bands at 209 k-points, spin-polarised): 25 s on 16 vCPUs (Intel Xeon).", "Together these used 3.3 vCPU-hours."]}}